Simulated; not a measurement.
{"formula": "PbB5O7F3", "space_group": "Cmc2_1", "property": "large polarons", "method": {"name": "r²SCAN, by Fröhlich's model and Feynman's solution of it, from the band masses, the Born charges and the vibrations at Γ", "program": "dft", "known_error": "In our tests on six simple semiconductors and halides, the electrons' coupling lay within 20% of the value that follows from measurements in five (listed by Devreese, arXiv:cond-mat/0004497) and was half of it in CuCl (whose measured phonon we took from memory), and holes, edges of d or f bands and compounds of Pb, Bi or Po weren't tested."}, "notes": ["Spin–orbit coupling is left out. Where an edge is made of the levels of Pb, other than s levels, it can change that carrier's mass severalfold, and the other values change with the mass.", "Masses are in electron masses, at the polar phonons' energy from each band edge, and α is the Fröhlich coupling. The model leaves out short-range forces, which can trap a carrier whatever its α.", "Here k is in the reciprocal vectors of the cell that is given.", "The remaining notes are on the crystal's structure and ground state.", "The gap in r²SCAN is typically 20 to 30% too narrow, by our tests.", "With spin–orbit coupling a gap in r²SCAN is usually too narrow, so it needn't be nearer the real one than the gap without."], "values": {"electron_frohlich_coupling": 9.82, "electron_polaron_binding_meV": null, "electron_polaron_mass_m_e": null, "hole_frohlich_coupling": 7.55, "hole_polaron_binding_meV": null, "hole_polaron_mass_m_e": null, "mean_longitudinal_polar_phonon_meV": 51}, "structure": {"cell": {"a": 10.05, "b": 8.762, "c": 8.091}, "sites": [["Pb", "4a", 0, 0.232, 0], ["B", "4a", 0, 0.178, 0.3879], ["B", "8b", 0.1354, 0.3586, 0.5794], ["B", "8b", 0.2327, 0.2386, 0.3241], ["O", "4a", 0, 0.3136, 0.503], ["O", "8b", 0.1142, 0.1751, 0.2805], ["O", "8b", 0.1526, 0.2816, 0.7363], ["O", "8b", 0.2417, 0.3223, 0.4657], ["F", "4a", 0, 0.0471, 0.4931], ["F", "8b", 0.1327, 0.4819, 0.1036]], "relaxed_in": "r²SCAN", "starting_structure": "a measured one from the Crystallography Open Database"}, "ground_state": {"method": "r²SCAN", "program": "dft", "energy_above_hull_meV_per_atom": 0, "magnetic_order": "none"}, "notes_on_the_results": {"notes": ["ε∞ is 2.64 and ε₀ is 7.79, and 1/ε∞ − 1/ε₀, as a mean over directions, is 0.250. The longitudinal polar modes that screen most lie between 15 and 180 meV. One mean stands for them only roughly.", "Electrons, at a point near k = (0, 0.42, 0.37): the conductivity mass is 3.1, and α uses ⟨√m⟩² = 4.5. Summed over the polar modes, α is 9.82, and with a mean phonon of 52 meV the length √(ħ/2mω) is 4.0 Å. The polaron is bound by 683 meV, and its mass is 670. With the band's anisotropy, the coupling adds to the polaron's mass, to first order, as α = 14.72 would in a round band. By direction and band, the masses run from about 1.2 to 17 or more, so one mass stands for them only roughly. The polaron's binding and mass count as no value, since so strongly coupled a carrier may well trap itself and hop, which a large polaron's model doesn't describe.", "Holes, at a point near k = (0.8, 0, 0): the conductivity mass is 2.3, and α uses ⟨√m⟩² = 2.6. Summed over the polar modes, α is 7.55, and with a mean phonon of 51 meV the length √(ħ/2mω) is 5.3 Å. The polaron is bound by 460 meV, and its mass is 67. With the band's anisotropy, the coupling adds to the polaron's mass, to first order, as α = 8.83 would in a round band. By direction and band, the masses run from about 1.2 to 6.0 or more, so one mass stands for them only roughly. The polaron's binding and mass count as no value, since so strongly coupled a carrier may well trap itself and hop, which a large polaron's model doesn't describe.", "Each band within 0.12 eV of an edge is calculated out to 0.4 Å⁻¹ from it, and interpolated smoothly between the calculated directions. The conductivity mass is from the carriers' mean squared speed in those bands, by Boltzmann's weights. Their kT is set to two fifths of the phonons' energy, so that a parabolic band's current would be carried at that energy.", "For the coupling and the range of masses, a band is taken as a parabola in each direction, which understates α and the polaron's mass where it flattens further out. Where it doesn't reach the phonons' energy, the parabola is fitted where it comes nearest to that, and is rough. In the coupling, a split-off band counts by its Boltzmann factor at 300 K, or is left out if it's over 0.04 eV away and flat in some direction. A polaron's mass is the conductivity mass times the factor that Feynman's whole solution gives for the ellipsoid that best fits its band."]}, "run_times": {"this_property": ["r²SCAN DFPT Γ-point phonons, permittivity and Born charges with their ground state (32 atoms, 32 k-points, further k-points of its own for the field's response): 2.5 min on 16 vCPUs (Intel Xeon).", "r²SCAN single point with band energies, 2 runs (32 atoms, 32 k-points): 36 s (bands at 98 k-points) and 74 s (bands at 204 k-points) on 16 vCPUs (Intel Xeon).", "r²SCAN single point with band energies (32 atoms, 32 k-points, bands at 1 k-point): 25 s on 4 vCPUs (Intel Xeon).", "Together these used 72 vCPU-minutes."]}}